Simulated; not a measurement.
{"formula": "Fe7RhN2", "space_group": "Fm-3m", "property": "magnetic ground state among collinear orders", "method": {"name": "r²SCAN", "program": "dft", "known_error": "On metals of V to Ni other than oxides and halides in our tests, it told rightly whether a magnet has a net moment or is an antiferromagnet in 82 of 96, made strong magnets' net moments 14% too large on average, and gave moments to 13 of 22 that have no magnetic order. Its competing phases and elements may have used any of our builds. Put on one zero, their energies agreed within 0.13 meV per atom in nine of ten, but about one magnetic run in fifty ended in another state."}, "notes": ["The moments are spins alone, and a site's is that within a sphere whose radius is about 0.4 of its atom's shortest bond.", "A label such as Fe1 counts that element's sites, in the structure's order.", "Moments that are too large can reverse the polarisation's sign, as they do in iron.", "In our tests r²SCAN made most magnetic metals' net moments too large, a few by over half. A weak moment can be several times too large, and even a large one may not be real."], "caution": "Some of these results are doubtful; see the notes after them.", "values": {"magnetic_order": "ferromagnetic", "kind_of_order_is_decided_in_this_method": true, "net_moment_μB_per_formula_unit": 20.08, "magnetisation_T": 2.11, "site_moments_μB": {"Fe1": 3.1, "Fe2": 2.59, "Rh": 0.92, "N": 0.05}, "spin_polarisation_at_fermi_level_percent": -69, "list_of_orders": [{"order": "parallel spins", "energy_meV_per_magnetic_atom": 0}, {"order": "spins opposed in 1/4 of the Fe1–Fe2 pairs at 2.70 Å, 1/4 of the Fe2–Fe2 pairs at 2.70 Å and half of the bridged Fe2–Fe2 pairs at 3.81 Å (0.5 μB on Rh)", "energy_meV_per_magnetic_atom": 119}, {"order": "spins opposed in 1/3 of the Fe1–Fe2 pairs at 2.70 Å, 2/3 of the Fe2–Fe2 pairs at 2.70 Å and none of the bridged Fe2–Fe2 pairs at 3.81 Å (0.6 μB on Rh)", "energy_meV_per_magnetic_atom": 139}, {"order": "spins opposed in half of the Fe1–Fe2 pairs at 2.70 Å, half of the Fe2–Fe2 pairs at 2.70 Å and all of the bridged Fe2–Fe2 pairs at 3.81 Å (0.1 μB on Rh)", "energy_meV_per_magnetic_atom": 188}]}, "structure": {"cell": {"a": 7.626}, "sites": [["Fe", "4a", 0, 0, 0], ["Fe", "24d", 0, 0.25, 0.25], ["Rh", "4b", 0.5, 0.5, 0.5], ["N", "8c", 0.25, 0.25, 0.25]], "relaxed_in": "r²SCAN", "starting_structure": "a calculated one, made by putting other elements into a structure from the Materials Project or the Crystallography Open Database and relaxing it with the learned potential PET-OMat"}, "ground_state": {"method": "r²SCAN", "program": "dft", "energy_above_hull_meV_per_atom": 36}, "notes_on_the_results": {"notes": ["By their coarse meshes of k-points, the list's energies can be several meV off.", "The polarisation is averaged over about 0.1 eV, and is negative since it favours the minority spin.", "The pairs that N bridges at over 140° are Fe–N–Fe at 3.81 Å (180°).", "This is the lowest state found from 12 collinear starts. The list's distances and energies, per Fe, are from rougher runs with fewer k-points, on the structure relaxed from parallel spins. With the two compared states relaxed and with the full k-points, the best other state lies 86 meV per Fe higher. The list leaves out further states, from +155 up.", "The best other state, which lay at +119 meV per Fe in the rougher runs, has relaxed into a structure that differs from the ground state's by a strain of up to 3.5% and shifts of up to 0.18 Å. A start with parallel spins that is relaxed from there reaches no clearly lower form.", "The ground state leaves out spin–orbit coupling, which is strong on Rh, and can change or remove the moments, and with them the order and any gap."]}}